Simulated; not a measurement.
{"material": "amorphous SiO₂/largely crystalline HfO₂ with an oxide layer of 75% Nb and 25% Ac", "family": "dipole layers between amorphous silica and largely crystalline hafnia", "design": {"dopant": "Ac", "codopant": "Nb", "share": 75}, "added_cations_1e14_per_cm2": {"Ac": 1.81, "Nb": 5.44}, "method": "Learned potentials made this structure. NEP89 quenched the two films, and PET-MAD relaxed them, and then, with every mass set to 25 u, melted the middle of the stack at 5000 K, held it at 3200 K for 4.5 ps, cooled it to 1400 K in 9 ps and then to 100 K, and relaxed it. r²SCAN at 500 eV (PAW, Γ point, dipole correction) then relaxed it for up to 12 steps, towards 0.12 eV/Å. Atoms tagged 0 stayed where the potentials put them, and those tagged 2 moved as one body. The undoped stacks' and crystalline oxides' values were calculated beforehand in the DFT code, with the same PAW files. A threshold shift is the vacuum step of a blank, which is the same stack with a layer of HfO₂, less this stack's.", "check_against_measurements": "This method missed its check: for six elements, differences between mean shifts were 0.32 V off, where 0.25 was allowed and predicting no change gives 0.44. That supports a large change's direction, and not its size. The other quantities are unchecked. No measured shift was compared for Ac. No measured shift was compared for Nb.", "limits": "There is no silicon channel, gate metal or fixed charge, and the layer was put at the interface by hand. The potentials have no explicit long-range electrostatics. PET-MAD's energies favour large dipoles more than r²SCAN's do, so it probably exaggerates differences between layers. The slab's free faces can set its gap. The melt's height is fixed by an assumed volume for each oxide, which the added thickness mostly repeats.", "note": "This is one small glass. Its step scatters from glass to glass by 0.6 to 1.2 V, depending on the layer, so only the mean of many is a prediction. A state's shares are as the DFT code divides it among the atoms, and another division would give other shares.", "zero_of_the_shifts": "The blank only adds HfO₂ to HfO₂, which should shift nothing, yet its vacuum step lies 0.26 ± 0.05 V from that of the stack with no layer, for an unknown cause. So the zero of these shifts is unsure by about that much, and those from the blank were mostly more negative than the measured ones. This layer's mean shift is negative from the blank and positive from the stack with no layer, so the calculation doesn't show which way it moves a threshold.", "threshold_shift_of_all_cells_V": {"mean": -0.181, "standard_error": 0.074, "cells": 128, "mean_from_the_stack_with_no_layer": 0.084}, "r2SCAN": {"vacuum_step_hafnia_less_silica_eV": -2.161, "slab_gap_eV": 2.289, "highest_filled_state_shares": {"O": 0.95, "Si": 0.04, "Hf": 0.0, "Nb": 0.0, "Ac": 0.01}, "lowest_empty_state_shares": {"O": 0.34, "Si": 0.0, "Hf": 0.04, "Nb": 0.61, "Ac": 0.0}, "threshold_shift_V": 0.3, "largest_force_left_eV_per_angstrom": 0.294, "dopants": {"Ac": {"effective_coordination_number": 5.42, "oxygen_bond_angstrom": 2.552, "share_of_its_oxygens_on_Si": 0.33, "share_of_its_oxygens_on_Hf": 0.33}, "Nb": {"effective_coordination_number": 4.82, "oxygen_bond_angstrom": 1.928, "share_of_its_oxygens_on_Si": 0.04, "share_of_its_oxygens_on_Hf": 0.72}}, "Si_O_Si_bridges": 46, "oxygens_on_one_Si": 4, "O_O_bonds": 0}, "structure_from_the_learned_potentials": {"cell_angstrom": [10.5, 10.5, 30.0], "elements": "O O O O Si O Si O O O O O Si O O Si Si Si O Si Si O O O Si O Si O O Si O O O Si O O O O O Si Si O O Si O O O O O Si Si O O O O O O Si Si O Si O O O Si Si O O Si O O Si O Hf Hf O O O O O O O O O O O O Hf O O Hf Hf O O O Hf Hf O O Hf O Hf Hf O Hf Hf Hf Hf O O Hf O Hf O O O O O O O O O O Hf O O O O Hf Hf Hf Hf O O O O Hf O Hf O O Hf O O O Nb O O O O O O Nb O Nb O Nb O O O O Nb O O O O O Nb Ac Ac", "tags": "01001111001000010100011011110001001000001110110010001011111100011010110121211222221112211222122211121112112111222212111121112122211212222221211111111111111111111111111111", "positions_angstrom": [[7.958, 3.794, 7.752], [6.134, 8.498, 10.147], [5.118, 6.359, 5.452], [9.864, 5.05, 6.201], [2.902, 9.746, 9.609], [0.466, 2.999, 9.548], [2.693, 4.727, 11.058], [6.838, 2.239, 12.0], [9.252, 0.925, 7.903], [0.346, 1.408, 5.77], [3.488, 4.168, 12.352], [6.62, 9.999, 7.766], [1.799, 3.466, 8.714], [5.679, 4.941, 7.541], [5.818, 0.955, 5.593], [0.608, 8.372, 12.312], [1.825, 1.175, 6.448], [6.106, 8.539, 11.79], [1.164, 7.209, 6.659], [4.845, 2.131, 6.144], [5.746, 4.946, 5.908], [6.512, 3.542, 9.807], [8.978, 3.528, 11.172], [1.703, 10.051, 6.453], [0.071, 3.391, 11.04], [7.191, 3.802, 17.344], [7.984, 6.224, 12.002], [6.907, 4.987, 11.868], [5.318, 7.782, 7.781], [0.31, 5.913, 7.233], [3.46, 8.271, 6.107], [1.068, 4.65, 11.374], [8.858, 8.914, 8.932], [5.643, 9.071, 8.715], [3.23, 6.224, 10.823], [2.117, 8.838, 8.532], [7.311, 4.863, 5.443], [4.976, 3.59, 5.392], [1.847, 2.175, 7.736], [2.095, 8.552, 6.934], [9.478, 7.516, 9.606], [0.972, 10.022, 12.328], [7.789, 0.528, 10.252], [9.296, 1.217, 6.274], [10.199, 8.122, 13.572], [3.001, 3.836, 9.721], [4.357, 10.012, 9.033], [9.771, 6.56, 8.258], [8.503, 6.551, 10.47], [6.4, 3.652, 8.225], [5.002, 7.804, 6.181], [8.697, 2.614, 5.698], [0.113, 7.961, 10.768], [8.28, 0.032, 5.724], [10.28, 0.222, 10.112], [8.698, 0.646, 12.888], [1.994, 7.515, 12.724], [8.958, 0.026, 9.233], [7.461, 0.722, 11.875], [8.618, 7.648, 16.412], [6.719, 10.214, 6.128], [3.318, 1.574, 5.87], [5.481, 2.404, 7.654], [0.637, 2.056, 11.91], [0.92, 0.622, 11.118], [8.514, 4.124, 6.255], [2.26, 0.621, 10.193], [6.064, 8.851, 5.504], [7.313, 3.569, 11.212], [7.259, 7.616, 12.426], [1.253, 4.799, 7.965], [3.297, 7.551, 11.75], [6.282, 2.429, 22.785], [8.897, 9.445, 20.427], [7.747, 2.427, 24.177], [9.544, 3.391, 15.701], [10.145, 4.097, 20.89], [1.029, 5.93, 22.788], [1.03, 9.434, 22.784], [1.032, 2.432, 22.794], [9.005, 9.442, 22.587], [3.794, 7.683, 24.544], [2.147, 5.919, 18.998], [9.939, 2.899, 18.616], [7.737, 1.693, 18.834], [6.6, 4.175, 24.607], [3.757, 9.444, 22.588], [0.909, 7.615, 19.149], [1.892, 0.977, 16.339], [3.792, 4.181, 24.554], [5.17, 7.678, 23.078], [7.752, 5.926, 24.176], [8.687, 0.961, 16.416], [1.355, 7.682, 24.597], [9.008, 2.43, 22.595], [5.164, 0.68, 23.077], [3.301, 2.298, 17.009], [2.332, 4.15, 20.729], [2.4, 0.747, 20.784], [10.414, 0.682, 23.079], [4.878, 0.624, 20.976], [5.949, 4.323, 18.924], [3.311, 9.585, 20.479], [6.605, 7.677, 24.603], [3.472, 5.915, 20.587], [3.496, 2.404, 20.532], [7.752, 9.431, 24.174], [1.822, 9.484, 16.728], [7.635, 4.04, 20.306], [9.852, 9.026, 18.583], [2.502, 5.93, 24.174], [6.279, 9.429, 22.788], [2.5, 2.431, 24.182], [9.039, 4.181, 24.551], [4.889, 4.332, 20.868], [1.348, 0.679, 24.606], [5.61, 7.772, 17.436], [7.618, 7.766, 20.599], [4.949, 7.639, 20.883], [5.257, 2.366, 19.326], [9.039, 0.679, 24.552], [10.16, 7.763, 20.868], [4.418, 4.087, 17.455], [8.726, 5.818, 20.399], [6.596, 0.68, 24.603], [2.348, 7.75, 20.659], [3.79, 0.682, 24.55], [1.351, 4.183, 24.608], [10.417, 7.682, 23.075], [8.907, 2.379, 20.459], [1.039, 4.139, 19.11], [10.416, 4.179, 23.083], [7.365, 9.507, 18.695], [9.006, 5.932, 22.591], [9.044, 7.683, 24.544], [3.759, 5.927, 22.591], [2.501, 9.434, 24.172], [3.757, 2.434, 22.596], [5.164, 4.176, 23.082], [9.998, 0.657, 20.856], [6.281, 5.925, 22.792], [3.197, 5.725, 17.177], [4.931, 9.559, 19.049], [4.778, 0.892, 17.247], [3.668, 9.19, 15.901], [8.663, 2.709, 17.155], [10.134, 5.881, 18.959], [3.528, 2.776, 15.032], [2.385, 2.52, 18.806], [6.862, 9.691, 15.998], [3.459, 5.796, 15.174], [10.403, 9.621, 15.978], [6.222, 0.663, 19.509], [9.027, 5.734, 13.093], [2.951, 4.286, 14.183], [4.748, 7.833, 12.387], [8.706, 9.336, 16.92], [1.17, 4.289, 14.159], [1.568, 7.397, 17.0], [4.664, 6.086, 18.915], [6.316, 10.09, 12.211], [6.117, 7.653, 19.319], [7.436, 0.496, 20.916], [7.165, 6.066, 18.969], [1.824, 4.308, 17.063], [3.022, 8.852, 10.899], [2.111, 9.37, 18.688], [5.234, 9.545, 16.832], [10.265, 1.249, 14.459], [10.167, 6.218, 14.972]]}, "structure_after_r2SCAN": {"cell_angstrom": [10.5, 10.5, 30.0], "elements": "O O O O Si O Si O O O O O Si O O Si Si Si O Si Si O O O Si O Si O O Si O O O Si O O O O O Si Si O O Si O O O O O Si Si O O O O O O Si Si O Si O O O Si Si O O Si O O Si O Hf Hf O O O O O O O O O O O O Hf O O Hf Hf O O O Hf Hf O O Hf O Hf Hf O Hf Hf Hf Hf O O Hf O Hf O O O O O O O O O O Hf O O O O Hf Hf Hf Hf O O O O Hf O Hf O O Hf O O O Nb O O O O O O Nb O Nb O Nb O O O O Nb O O O O O Nb Ac Ac", "tags": "01001111001000010100011011110001001000001110110010001011111100011010110121211222221112211222122211121112112111222212111121112122211212222221211111111111111111111111111111", "positions_angstrom": [[7.958, 3.794, 7.752], [6.108, 8.471, 10.148], [5.118, 6.359, 5.452], [9.864, 5.05, 6.201], [2.928, 9.669, 9.64], [0.468, 3.008, 9.549], [2.701, 4.559, 11.14], [6.785, 2.206, 11.968], [9.252, 0.925, 7.903], [0.346, 1.408, 5.77], [3.345, 3.762, 12.403], [6.62, 9.999, 7.766], [1.799, 3.466, 8.714], [5.679, 4.941, 7.541], [5.818, 0.955, 5.593], [0.549, 8.262, 12.379], [1.825, 1.175, 6.448], [6.082, 8.506, 11.79], [1.164, 7.209, 6.659], [4.845, 2.131, 6.144], [5.746, 4.946, 5.908], [6.488, 3.554, 9.803], [8.951, 3.447, 11.146], [1.703, 10.051, 6.453], [0.051, 3.311, 11.054], [6.334, 3.539, 17.172], [7.958, 6.204, 11.89], [6.889, 4.949, 11.882], [5.318, 7.782, 7.781], [0.31, 5.913, 7.233], [3.46, 8.271, 6.107], [1.072, 4.551, 11.456], [8.858, 8.914, 8.932], [5.643, 9.071, 8.715], [3.362, 6.014, 11.083], [2.117, 8.838, 8.532], [7.311, 4.863, 5.443], [4.976, 3.59, 5.392], [1.847, 2.175, 7.736], [2.095, 8.552, 6.934], [9.43, 7.499, 9.595], [0.901, 9.912, 12.352], [7.741, 0.522, 10.191], [9.296, 1.217, 6.274], [10.228, 8.008, 13.704], [3.002, 3.8, 9.728], [4.357, 10.012, 9.033], [9.771, 6.56, 8.258], [8.357, 6.538, 10.335], [6.4, 3.652, 8.225], [5.002, 7.804, 6.181], [8.697, 2.614, 5.698], [0.009, 7.87, 10.834], [8.28, 0.032, 5.724], [10.269, 0.184, 10.098], [8.631, 0.55, 12.778], [1.975, 7.472, 12.707], [8.947, 0.019, 9.218], [7.383, 0.687, 11.801], [8.314, 7.462, 16.236], [6.719, 10.214, 6.128], [3.318, 1.574, 5.87], [5.481, 2.404, 7.654], [0.581, 1.957, 11.891], [0.881, 0.511, 11.153], [8.514, 4.124, 6.255], [2.265, 0.493, 10.299], [6.064, 8.851, 5.504], [7.29, 3.539, 11.202], [7.267, 7.593, 12.397], [1.253, 4.799, 7.965], [3.32, 7.454, 11.818], [5.549, 2.209, 22.624], [8.174, 9.268, 20.279], [7.014, 2.207, 24.017], [8.814, 3.345, 15.613], [9.383, 3.892, 20.743], [0.296, 5.71, 22.627], [0.296, 9.214, 22.624], [0.299, 2.213, 22.634], [8.272, 9.223, 22.426], [3.06, 7.463, 24.383], [1.424, 5.739, 18.902], [9.171, 2.72, 18.459], [6.95, 1.538, 18.684], [5.866, 3.955, 24.446], [3.023, 9.224, 22.428], [0.197, 7.424, 19.058], [1.689, 0.729, 16.304], [3.058, 3.961, 24.394], [4.436, 7.458, 22.918], [7.018, 5.706, 24.016], [8.095, 0.808, 16.294], [0.621, 7.462, 24.436], [8.274, 2.21, 22.435], [4.43, 0.46, 22.916], [3.109, 1.946, 17.07], [1.576, 3.93, 20.57], [1.688, 0.514, 20.583], [9.68, 0.463, 22.919], [4.186, 0.43, 20.77], [5.217, 4.151, 18.77], [2.624, 9.343, 20.316], [5.871, 7.458, 24.442], [2.751, 5.702, 20.433], [2.703, 2.2, 20.356], [7.018, 9.211, 24.013], [1.38, 9.258, 16.581], [6.877, 3.804, 20.178], [9.167, 8.838, 18.497], [1.768, 5.71, 24.013], [5.546, 9.209, 22.628], [1.767, 2.211, 24.021], [8.306, 3.962, 24.39], [4.15, 4.088, 20.683], [0.614, 0.46, 24.445], [5.187, 7.442, 17.246], [6.905, 7.578, 20.439], [4.234, 7.411, 20.77], [4.344, 2.116, 18.989], [8.305, 0.459, 24.391], [9.443, 7.545, 20.74], [3.618, 3.962, 17.386], [8.022, 5.581, 20.252], [5.863, 0.46, 24.442], [1.625, 7.545, 20.564], [3.056, 0.463, 24.39], [0.618, 3.964, 24.448], [9.683, 7.463, 22.914], [8.158, 2.174, 20.289], [0.312, 3.937, 18.888], [9.682, 3.959, 22.922], [6.64, 9.304, 18.441], [8.273, 5.712, 22.43], [8.31, 7.464, 24.383], [3.026, 5.708, 22.43], [1.767, 9.214, 24.011], [3.023, 2.215, 22.436], [4.43, 3.956, 22.921], [9.273, 0.46, 20.709], [5.547, 5.706, 22.631], [2.406, 5.588, 17.026], [4.23, 9.214, 18.895], [4.639, 0.527, 17.18], [3.252, 8.911, 15.782], [7.901, 2.54, 16.964], [9.413, 5.703, 18.827], [3.414, 2.518, 15.144], [1.704, 2.378, 18.556], [6.474, 9.338, 15.682], [2.666, 5.458, 15.017], [9.965, 9.6, 15.983], [5.471, 0.432, 19.25], [9.137, 5.684, 12.821], [2.579, 3.802, 14.14], [4.748, 7.828, 12.471], [8.241, 9.147, 16.724], [0.815, 3.474, 14.163], [1.014, 7.21, 16.836], [3.959, 5.97, 18.771], [6.24, 10.073, 12.179], [5.426, 7.451, 19.198], [6.706, 0.23, 20.688], [6.461, 5.819, 18.869], [0.882, 4.363, 16.932], [3.104, 8.63, 10.797], [1.446, 9.127, 18.555], [4.897, 9.17, 16.599], [10.012, 1.242, 14.455], [9.913, 5.92, 14.943]]}, "run_times": ["melt and quench of 2 cells with the learned potential PET-MAD, 64 runs (170 atoms): 3,037 to 6,193 s each on 4 vCPUs (AMD EPYC, Intel Xeon).", "r²SCAN relaxation, 128 runs (170 atoms): 350 to 2,711 s each on 16 vCPUs (AMD EPYC, Intel Xeon).", "HSE06 single point, 4 runs (170 atoms): 1,071 to 3,193 s each on 16 vCPUs (AMD EPYC, Intel Xeon)."]}